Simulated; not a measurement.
{"formula": "C26H36N2O2", "space_group": "P-1", "property": "band gap", "method": {"name": "HSE06, without phonons or spin–orbit coupling, but for the values that name the coupling", "program": "dft", "known_error": "In our tests on crystals of molecules or rare-gas atoms, HSE06's gap was 2 to 4.6 eV narrower than our G₀W₀'s and 3.8 narrower than one measured band gap, though 0.3 above one edge of absorption."}, "notes": ["HSE06's band edges were sought on its k-mesh, at points where the ground state's bands lie at or near their edges, and where its own levels pointed to a narrower gap. So a place that symmetry doesn't fix is usually taken from those bands, and is only rough.", "Coordinates of k are in the reciprocal axes of the conventional cell."], "values": {"band_gap_eV": 4.64, "gap_type": "indirect", "valence_top_at": "Γ", "conduction_bottom_at": "near k = (0.07, 0.36, 0.25)", "least_direct_gap_eV": 4.68, "least_direct_gap_at": "near k = (0.06, 0.22, 0.17)", "band_gap_with_spin_orbit_eV": 4.63}, "structure": {"cell": {"a": 5.228, "b": 7.395, "c": 13.481, "alpha": 84.51, "beta": 82.65, "gamma": 84.83}, "sites": [["C", "2i", 0.0161, 0.265, 0.4689], ["C", "2i", 0.0227, 0.9336, 0.5461], ["C", "2i", 0.057, 0.9531, 0.2839], ["C", "2i", 0.1462, 0.4746, 0.7834], ["C", "2i", 0.226, 0.8715, 0.1097], ["C", "2i", 0.2566, 0.8597, 0.211], ["C", "2i", 0.2972, 0.2857, 0.425], ["C", "2i", 0.3213, 0.1783, 0.3334], ["C", "2i", 0.3591, 0.3482, 0.8216], ["C", "2i", 0.3563, 0.7914, 0.9324], ["C", "2i", 0.3965, 0.3306, 0.9229], ["C", "2i", 0.3969, 0.777, 0.0411], ["C", "2i", 0.4653, 0.7485, 0.2451], ["H", "2i", -0.0092, 0.5017, 0.8436], ["H", "2i", 0.0237, 0.7043, 0.4529], ["H", "2i", 0.0496, 0.9345, 0.7572], ["H", "2i", 0.0853, 0.1425, 0.6833], ["H", "2i", 0.0636, 0.4199, 0.7234], ["H", "2i", 0.0632, 0.9563, 0.0838], ["H", "2i", 0.1139, 0.6422, 0.5735], ["H", "2i", 0.2184, 0.9476, 0.564], ["H", "2i", 0.167, 0.7472, 0.9233], ["H", "2i", 0.2195, 0.6051, 0.7523], ["H", "2i", 0.2377, 0.2607, 0.2714], ["H", "2i", 0.2607, 0.4056, 0.9751], ["H", "2i", 0.343, 0.4269, 0.4064], ["H", "2i", 0.3645, 0.9316, 0.899], ["H", "2i", 0.3806, 0.832, 0.3743], ["H", "2i", 0.4269, 0.2236, 0.4784], ["H", "2i", 0.5029, 0.7059, 0.8895], ["H", "2i", 0.52, 0.1325, 0.3055], ["O", "2i", 0.5012, 0.2692, 0.6557], ["N", "2i", 0.1691, 0.0198, 0.3666]], "relaxed_in": "r²SCAN+rVV10", "starting_structure": "a measured one from the Crystallography Open Database"}, "ground_state": {"method": "r²SCAN+rVV10", "program": "dft", "energy_above_hull_meV_per_atom": 119, "band_gap_eV": 3.83, "magnetic_order": "none"}, "notes_on_the_results": {"notes": ["The gap with spin–orbit coupling is HSE06's, less the 0.01 eV that the coupling takes from the gap in r²SCAN on this structure.", "The remaining notes are on the crystal's structure and ground state.", "Its volume ends 6% smaller than in the measured structure from which it began. The calculation leaves out thermal and zero-point expansion."]}, "run_times": {"this_property": ["HSE06 single point with band energies (66 atoms, 16 k-points, bands at 7 k-points): 45 s on 32 vCPUs (Intel Xeon).", "r²SCAN single point, 2 runs (66 atoms): 6 s (24 k-points) and 15 s (84 k-points) on 16 vCPUs (AMD EPYC).", "r²SCAN single point with band energies, 3 runs (66 atoms, 24 k-points): from 8 s (bands at 31 k-points) to 49 s (bands at 110 k-points) on 16 vCPUs, summing to 66 s.", "r²SCAN+SOC single point with band energies (66 atoms, 24 k-points, with a search for the band edges over many further k-points): 27 s on 16 vCPUs (Intel Xeon).", "Together these used 54 vCPU-minutes.", "Of these, the runs added for a study of the band edges with spin–orbit coupling (methods run: r²SCAN, r²SCAN+SOC) used 30 vCPU-minutes.", "A calculation may also rest on runs that weren't added for it."]}}